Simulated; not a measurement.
{"series": "on hydroxylated rutile SnO₂(110), with 4.7 terminal OH and 4.7 bridging OH per nm²: InL₃ binds at O–H and loses L as HL", "what_changes": "the ligand L", "about": "These values are gathered from the members' own records, and the series may have further members that aren't given here. A pair of members is compared in the methods that have both. The methods disagree on it if two put it in opposite orders, each by more than any stated margin, and it's otherwise too close to tell if one is within that margin. Signs are counted likewise. A percentage is null where the mean size is within the margin. Agreement between methods doesn't show that they're right.", "quantities": [{"quantity": "the barrier from the lowest earlier minimum on the surface to the saddle, in eV", "methods_and_checks": ["Plane-wave PAW DFT on slabs in the DFT code, with no zero-point terms. A learned potential proposed the structures, r²SCAN+rVV10 converged them, and any other method is a single point on those. This sort of step missed our check against measurements. Against 4 measured apparent activation energies, of silanes with silica's OH and of water with Al–CH₃, with zero-point terms added, r²SCAN+rVV10 was off by 0.27 eV on average (31% of their mean size), and too low in 2. On the same structures the error was 0.26 eV (30%) in HSE06-D3(BJ), 0.28 eV (33%) in rev-vdW-DF2, 0.48 eV (56%) in RPBE. Of 5 differences over 0.3 eV between those cases, r²SCAN+rVV10 had the right sign in 3, and was off by 0.45 eV (55%) on average. One reference was measured in supercritical CO₂, and one is our slope through two measured rates. No barrier of a metal precursor, or on a nitride, was checked. As a rough test of energies, one molecule's ligand exchanges in r²SCAN+rVV10 released this share of a whole cycle's measured heat, which includes the film's condensation: 72% for Al₂O₃. RPBE has no dispersion term, so can put a state that dispersion binds, as it does a large adsorbed molecule, far too high. The methods' agreement is therefore also counted without it."], "members": [{"member": "Cl (monomer)", "note": "Its own record lists a doubt.", "r²SCAN+rVV10": 1.08, "HSE06-D3(BJ)": 1.17, "rev-vdW-DF2": 0.93, "RPBE": 1.0, "ωB97M-V": 1.21}, {"member": "Et", "note": "Its own record lists a doubt. A deeper minimum, in which a bond had already parted, isn't counted.", "HSE06-D3(BJ)": 0.3, "rev-vdW-DF2": 0.41, "RPBE": 0.58}, {"member": "NMe₂ (monomer)", "note": "A path with no barrier was found."}, {"member": "acac", "note": "Its own record lists a doubt. Its saddle is very loose, or another motion's.", "r²SCAN+rVV10": 0.21, "HSE06-D3(BJ)": 0.21, "rev-vdW-DF2": 0.22, "RPBE": 0.23}]}, {"quantity": "the largest rise on the whole way from the reactants to the products, any desorption included, in eV", "methods_and_checks": ["Plane-wave PAW DFT on slabs in the DFT code, with no zero-point terms. A learned potential proposed the structures, r²SCAN+rVV10 converged them, and any other method is a single point on those. This sort of step missed our check against measurements. Against 4 measured apparent activation energies, of silanes with silica's OH and of water with Al–CH₃, with zero-point terms added, r²SCAN+rVV10 was off by 0.27 eV on average (31% of their mean size), and too low in 2. On the same structures the error was 0.26 eV (30%) in HSE06-D3(BJ), 0.28 eV (33%) in rev-vdW-DF2, 0.48 eV (56%) in RPBE. Of 5 differences over 0.3 eV between those cases, r²SCAN+rVV10 had the right sign in 3, and was off by 0.45 eV (55%) on average. One reference was measured in supercritical CO₂, and one is our slope through two measured rates. No barrier of a metal precursor, or on a nitride, was checked. As a rough test of energies, one molecule's ligand exchanges in r²SCAN+rVV10 released this share of a whole cycle's measured heat, which includes the film's condensation: 72% for Al₂O₃. RPBE has no dispersion term, so can put a state that dispersion binds, as it does a large adsorbed molecule, far too high. The methods' agreement is therefore also counted without it."], "members": [{"member": "Cl (monomer)", "note": "Its own record lists a doubt.", "r²SCAN+rVV10": 1.3, "HSE06-D3(BJ)": 1.31, "rev-vdW-DF2": 1.11, "RPBE": 1.0, "ωB97M-V": 1.23}, {"member": "Et", "note": "Its own record lists a doubt. A deeper minimum, in which a bond had already parted, isn't counted.", "HSE06-D3(BJ)": 0.3, "rev-vdW-DF2": 0.41, "RPBE": 0.92}, {"member": "NMe₂ (monomer)", "note": "No saddle was found. Its own record lists a doubt.", "r²SCAN+rVV10": 1.32, "HSE06-D3(BJ)": 1.39, "rev-vdW-DF2": 1.21, "RPBE": 0.73}, {"member": "acac", "note": "Its own record lists a doubt.", "r²SCAN+rVV10": 0.91, "HSE06-D3(BJ)": 0.81, "rev-vdW-DF2": 0.71, "RPBE": 1.48}]}, {"quantity": "the saddle's energy from the gas, in eV", "methods_and_checks": ["Plane-wave PAW DFT on slabs in the DFT code, with no zero-point terms. A learned potential proposed the structures, r²SCAN+rVV10 converged them, and any other method is a single point on those. This sort of step missed our check against measurements. Against 4 measured apparent activation energies, of silanes with silica's OH and of water with Al–CH₃, with zero-point terms added, r²SCAN+rVV10 was off by 0.27 eV on average (31% of their mean size), and too low in 2. On the same structures the error was 0.26 eV (30%) in HSE06-D3(BJ), 0.28 eV (33%) in rev-vdW-DF2, 0.48 eV (56%) in RPBE. Of 5 differences over 0.3 eV between those cases, r²SCAN+rVV10 had the right sign in 3, and was off by 0.45 eV (55%) on average. One reference was measured in supercritical CO₂, and one is our slope through two measured rates. No barrier of a metal precursor, or on a nitride, was checked. As a rough test of energies, one molecule's ligand exchanges in r²SCAN+rVV10 released this share of a whole cycle's measured heat, which includes the film's condensation: 72% for Al₂O₃. RPBE has no dispersion term, so can put a state that dispersion binds, as it does a large adsorbed molecule, far too high. The methods' agreement is therefore also counted without it."], "members": [{"member": "Cl (monomer)", "note": "Its own record lists a doubt.", "r²SCAN+rVV10": -0.77, "HSE06-D3(BJ)": -0.77, "rev-vdW-DF2": -0.43, "RPBE": 0.56, "ωB97M-V": -0.65}, {"member": "Et", "note": "Its own record lists a doubt. A deeper minimum, in which a bond had already parted, isn't counted.", "r²SCAN+rVV10": -0.81, "HSE06-D3(BJ)": -0.82, "rev-vdW-DF2": -0.52, "RPBE": 0.92}, {"member": "NMe₂ (monomer)", "note": "A path with no barrier was found."}, {"member": "acac", "note": "Its own record lists a doubt. Its saddle is very loose, or another motion's.", "r²SCAN+rVV10": -1.31, "HSE06-D3(BJ)": -1.37, "rev-vdW-DF2": -0.93, "RPBE": 1.48}], "agreement": {"margin": 0.03, "all methods but RPBE": {"on_each_member's_sign": {"agree": 3, "disagree": 0}, "on_each_pair's_order": {"agree": 3, "disagree": 0}}, "all methods": {"on_each_member's_sign": {"agree": 0, "disagree": 3}, "on_each_pair's_order": {"agree": 0, "disagree": 3}}, "HSE06-D3(BJ) against r²SCAN+rVV10": {"on_each_member's_sign": {"agree": 3, "disagree": 0}, "on_each_pair's_order": {"agree": 3, "disagree": 0}, "mean_difference": -0.0233, "mean_absolute_difference_as_percent_of_the_mean_size": 2.4, "mean_absolute_difference_in_changes_between_members_as_percent_of_their_mean_size": 11.1}, "rev-vdW-DF2 against r²SCAN+rVV10": {"on_each_member's_sign": {"agree": 3, "disagree": 0}, "on_each_pair's_order": {"agree": 3, "disagree": 0}, "mean_difference": 0.337, "mean_absolute_difference_as_percent_of_the_mean_size": 34.9, "mean_absolute_difference_in_changes_between_members_as_percent_of_their_mean_size": 16.7}, "RPBE against r²SCAN+rVV10": {"on_each_member's_sign": {"agree": 0, "disagree": 3}, "on_each_pair's_order": {"agree": 0, "disagree": 3}, "mean_difference": 1.95, "mean_absolute_difference_as_percent_of_the_mean_size": 202.4, "mean_absolute_difference_in_changes_between_members_as_percent_of_their_mean_size": 270.4}}}, {"quantity": "the adsorption energy, in eV", "methods_and_checks": ["Plane-wave PAW DFT on slabs in the DFT code, with no zero-point terms. A learned potential proposed the structures, r²SCAN+rVV10 converged them, and any other method is a single point on those. This sort of step missed our check against measurements. Against 4 measured apparent activation energies, of silanes with silica's OH and of water with Al–CH₃, with zero-point terms added, r²SCAN+rVV10 was off by 0.27 eV on average (31% of their mean size), and too low in 2. On the same structures the error was 0.26 eV (30%) in HSE06-D3(BJ), 0.28 eV (33%) in rev-vdW-DF2, 0.48 eV (56%) in RPBE. Of 5 differences over 0.3 eV between those cases, r²SCAN+rVV10 had the right sign in 3, and was off by 0.45 eV (55%) on average. One reference was measured in supercritical CO₂, and one is our slope through two measured rates. No barrier of a metal precursor, or on a nitride, was checked. As a rough test of energies, one molecule's ligand exchanges in r²SCAN+rVV10 released this share of a whole cycle's measured heat, which includes the film's condensation: 72% for Al₂O₃. RPBE has no dispersion term, so can put a state that dispersion binds, as it does a large adsorbed molecule, far too high. The methods' agreement is therefore also counted without it."], "members": [{"member": "Cl (monomer)", "note": "Its own record lists a doubt.", "r²SCAN+rVV10": -1.85, "HSE06-D3(BJ)": -1.94, "rev-vdW-DF2": -1.37, "RPBE": -0.43, "ωB97M-V": -1.86}, {"member": "Et", "note": "Its own record lists a doubt. A deeper minimum, in which a bond had already parted, isn't counted.", "HSE06-D3(BJ)": -1.11, "rev-vdW-DF2": -0.94, "RPBE": 0.34}, {"member": "acac", "note": "Its own record lists a doubt.", "r²SCAN+rVV10": -1.52, "HSE06-D3(BJ)": -1.57, "rev-vdW-DF2": -1.15, "RPBE": 1.25}]}, {"quantity": "the reaction energy, in eV", "methods_and_checks": ["Plane-wave PAW DFT on slabs in the DFT code, with no zero-point terms. A learned potential proposed the structures, r²SCAN+rVV10 converged them, and any other method is a single point on those. This sort of step missed our check against measurements. Against 4 measured apparent activation energies, of silanes with silica's OH and of water with Al–CH₃, with zero-point terms added, r²SCAN+rVV10 was off by 0.27 eV on average (31% of their mean size), and too low in 2. On the same structures the error was 0.26 eV (30%) in HSE06-D3(BJ), 0.28 eV (33%) in rev-vdW-DF2, 0.48 eV (56%) in RPBE. Of 5 differences over 0.3 eV between those cases, r²SCAN+rVV10 had the right sign in 3, and was off by 0.45 eV (55%) on average. One reference was measured in supercritical CO₂, and one is our slope through two measured rates. No barrier of a metal precursor, or on a nitride, was checked. As a rough test of energies, one molecule's ligand exchanges in r²SCAN+rVV10 released this share of a whole cycle's measured heat, which includes the film's condensation: 72% for Al₂O₃. RPBE has no dispersion term, so can put a state that dispersion binds, as it does a large adsorbed molecule, far too high. The methods' agreement is therefore also counted without it."], "members": [{"member": "Cl (monomer)", "note": "Its own record lists a doubt.", "r²SCAN+rVV10": -0.67, "HSE06-D3(BJ)": -0.72, "rev-vdW-DF2": -0.38, "RPBE": 0.25, "ωB97M-V": -0.75}, {"member": "Et", "note": "Its own record lists a doubt. A deeper minimum, in which a bond had already parted, isn't counted.", "r²SCAN+rVV10": -2.38, "HSE06-D3(BJ)": -2.36, "rev-vdW-DF2": -2.07, "RPBE": -1.33}, {"member": "NMe₂ (monomer)", "note": "Its own record lists a doubt.", "r²SCAN+rVV10": -1.73, "HSE06-D3(BJ)": -1.76, "rev-vdW-DF2": -1.49, "RPBE": -0.66}, {"member": "acac", "note": "Its own record lists a doubt.", "r²SCAN+rVV10": -0.88, "HSE06-D3(BJ)": -1.04, "rev-vdW-DF2": -0.61, "RPBE": 0.66}], "agreement": {"margin": 0.03, "all methods but RPBE": {"on_each_member's_sign": {"agree": 4, "disagree": 0}, "on_each_pair's_order": {"agree": 6, "disagree": 0}}, "all methods": {"on_each_member's_sign": {"agree": 2, "disagree": 2}, "on_each_pair's_order": {"agree": 5, "disagree": 1}}, "HSE06-D3(BJ) against r²SCAN+rVV10": {"on_each_member's_sign": {"agree": 4, "disagree": 0}, "on_each_pair's_order": {"agree": 6, "disagree": 0}, "mean_difference": -0.055, "mean_absolute_difference_as_percent_of_the_mean_size": 4.6, "mean_absolute_difference_in_changes_between_members_as_percent_of_their_mean_size": 9.4}, "rev-vdW-DF2 against r²SCAN+rVV10": {"on_each_member's_sign": {"agree": 4, "disagree": 0}, "on_each_pair's_order": {"agree": 6, "disagree": 0}, "mean_difference": 0.278, "mean_absolute_difference_as_percent_of_the_mean_size": 19.6, "mean_absolute_difference_in_changes_between_members_as_percent_of_their_mean_size": 3.8}, "RPBE against r²SCAN+rVV10": {"on_each_member's_sign": {"agree": 2, "disagree": 2}, "on_each_pair's_order": {"agree": 5, "disagree": 1}, "mean_difference": 1.15, "mean_absolute_difference_as_percent_of_the_mean_size": 80.9, "mean_absolute_difference_in_changes_between_members_as_percent_of_their_mean_size": 31.4}}}]}